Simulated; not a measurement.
{"formula": "C18H12N2O6", "space_group": "P-1", "property": "refractive index and optical absorption", "method": {"name": "r²SCAN+rVV10 by independent particles, moved to HSE06's gap, without excitons, local fields, phonons or spin–orbit coupling", "program": "dft", "known_error": "In our tests on three crystals of molecules or rare-gas atoms the refractive index was 6 to 9% too high, partly because their relaxed cells are denser than the measured ones."}, "notes": ["Local fields, which are strong in a molecule or a molecular ion, would lower the index most along its bonds, and can halve the birefringence, though they hardly changed a carbonate's.", "The onsets rest on HSE06's gap, which is too narrow in such crystals, and leave out excitons, which lower a real edge and so take back much of that error, or reverse it. In our two tests, that gap lay 0.3 and 0.4 eV above the measured edge of absorption.", "Coordinates of k are in the reciprocal axes of the conventional cell.", "The remaining notes are on the crystal's structure and ground state.", "In a crystal of molecules, the gap in r²SCAN+rVV10 was typically 35 to 45% narrower than by G₀W₀ in our tests."], "structure": {"cell": {"a": 6.996, "b": 10.161, "c": 11.537, "alpha": 92.72, "beta": 103.68, "gamma": 110.38}, "sites": [["C", "2i", 0.0157, 0.4998, 0.1228], ["C", "2i", 0.0654, 0.4089, 0.9389], ["C", "2i", 0.0482, 0.0935, 0.6049], ["C", "2i", 0.0797, 0.4096, 0.0609], ["C", "2i", 0.1507, 0.9491, 0.4764], ["C", "2i", 0.1955, 0.042, 0.5798], ["C", "2i", 0.2824, 0.9829, 0.0811], ["C", "2i", 0.2979, 0.2443, 0.2979], ["C", "2i", 0.3003, 0.3482, 0.2226], ["C", "2i", 0.3134, 0.8842, 0.7576], ["C", "2i", 0.3478, 0.9173, 0.1762], ["C", "2i", 0.3782, 0.4877, 0.6426], ["C", "2i", 0.3813, 0.592, 0.5683], ["C", "2i", 0.3803, 0.8179, 0.852], ["C", "2i", 0.42, 0.1151, 0.068], ["C", "2i", 0.45, 0.0174, 0.7447], ["C", "2i", 0.4587, 0.274, 0.4025], ["C", "2i", 0.4622, 0.4824, 0.2516], ["H", "2i", 0.0273, 0.4984, 0.218], ["H", "2i", 0.1196, 0.3388, 0.8934], ["H", "2i", 0.0889, 0.1641, 0.6877], ["H", "2i", 0.1284, 0.9329, 0.0174], ["H", "2i", 0.1584, 0.8327, 0.6948], ["H", "2i", 0.1704, 0.1412, 0.2722], ["H", "2i", 0.2686, 0.9097, 0.4597], ["H", "2i", 0.248, 0.8139, 0.1897], ["H", "2i", 0.2494, 0.3855, 0.6173], ["H", "2i", 0.2798, 0.7147, 0.865], ["H", "2i", 0.4613, 0.1963, 0.463], ["H", "2i", 0.4646, 0.561, 0.1912], ["O", "2i", 0.0945, 0.4361, 0.4226], ["O", "2i", 0.1428, 0.3081, 0.1178], ["O", "2i", 0.1829, 0.1212, 0.8941], ["O", "2i", 0.2021, 0.6588, 0.4019], ["O", "2i", 0.3989, 0.0933, 0.657], ["O", "2i", 0.4768, 0.3028, 0.9599], ["N", "2i", 0.2155, 0.5604, 0.4574], ["N", "2i", 0.3562, 0.1841, 0.968]], "relaxed_in": "r²SCAN+rVV10", "starting_structure": "a measured one from the Crystallography Open Database"}, "values": {"refractive_index_at_long_wavelengths": 1.88, "electronic_permittivity": 3.53, "refractive_index_at_589_nm": 1.99, "refractive_index_at_589_nm_by_polarisation": {"at 34° from a": 1.63, "at 36° from b": 1.95, "at 43° from c": 2.32}, "birefringence_at_long_wavelengths": 0.531, "birefringence_at_589_nm": 0.695, "abbe_number": 8.6, "onset_of_direct_absorption_at_1_per_μm_eV": 3.09, "onset_above_band_gap_eV": 0.09, "onset_of_direct_absorption_at_10_per_μm_eV": 3.09, "direct_absorption_at_589_nm_per_μm": 0, "efficiency_of_an_ideal_solar_cell_0.5_μm_thick_by_direct_absorption_percent": 3.4}, "ground_state": {"method": "r²SCAN+rVV10", "program": "dft", "energy_above_hull_meV_per_atom": 423, "magnetic_order": "none"}, "notes_on_the_results": {"notes": ["Every transition is moved up by 0.80 eV, which makes the least direct gap 3.09 eV, as in HSE06. The band gap in HSE06 is 2.99 eV, and without phonons nothing is absorbed between the two.", "The transition across r²SCAN+rVV10's least direct gap, at the zone-boundary point k = (0.5, −0.5, 0), is weak: its Kane energy 2|p|²/m is 0.20 eV, as a mean over polarisations. The first transition at that point whose mean Kane energy is 1 eV or more lies 0.71 eV higher. But absorption is strong just above that gap, so the transition across the least direct gap doesn't describe the edge.", "Some polarisation reaches 1 per μm at 3.09 eV, and at 3.70 eV all of them do, a spread of 0.61 eV. The first polarisation lies at 48° from c and the last at 27° from a, 83° apart. In between, the strongest absorption falls back to 1.7 per μm, at 3.48 eV.", "Up to 10 eV, the mean ε₂, smoothed by 0.1 eV, has peaks of 4.4 at 3.8 eV, 5.0 at 5.5 eV, 3.5 at 6.5 eV and 0.77 at 8.3 eV.", "Sunlight (AM1.5G) offers 1.9 mA/cm² above the band gap of 2.99 eV, of which a film 500 nm thick on a mirror, with no reflection at its front, absorbs 1.4 by direct transitions. With only the radiative loss of a perfect absorber with that gap, a film's efficiency would be 3.4%.", "The remaining notes are on the crystal's structure and ground state.", "Its volume ends 7% smaller than in the measured structure from which it began. The calculation leaves out thermal and zero-point expansion."]}, "run_times": {"this_property": ["HSE06 single point with band energies (76 atoms, 12 k-points, bands at 8 k-points): 53 s on 32 vCPUs (Intel Xeon).", "r²SCAN+rVV10 single point with independent-particle optics (76 atoms, 24 k-points, 12-point k-mesh for the optics, 311 bands, k·p interpolation between the k-points): 34 s on 16 vCPUs (AMD EPYC).", "r²SCAN+rVV10 single point with independent-particle optics (76 atoms, 24 k-points, 1 k-point for the optics, 98 empty bands): 73 s on 16 vCPUs (Intel Xeon).", "Together these used 57 vCPU-minutes."]}}